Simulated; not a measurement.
{"formula": "ScGaAl", "space_group": "P6_3/mmc", "property": "relaxed structure and formation energy", "method": {"name": "r²SCAN", "program": "dft", "known_error": "On alloys and other crystals with few anions or none in our tests, it missed measured formation enthalpies by 0.05 eV per atom and volumes by 1.5% on average. Its competing phases and elements may have used any of our builds. Put on one zero, their energies agreed within 0.13 meV per atom in nine of ten, but about one magnetic run in fifty ended in another state."}, "notes": ["A learned potential took the relaxation's first steps, and DFT finished it. No distortion of lower symmetry was looked for, except any that an order of spins or orbitals brings, so the crystal may be unstable against one.", "The hull is built from a list of measured and predicted phases of these elements, in the same method. Most of those were relaxed by a learned potential and then loosely by DFT, which in a few left the potential's cell as it was.", "In our tests the cohesive energies of 22 transition metals missed by 0.4 eV per atom on average, and a compound carries its elements' errors in proportion.", "The states at the Fermi level are averaged over about 0.1 eV.", "The formation energy is relative to hcp Sc (ferromagnetic in r²SCAN, unlike the real metal; the moments lower that metal by about 40 meV per Sc atom), α-Ga and fcc Al."], "structure": {"cell": {"a": 4.36, "c": 6.443}, "sites": [["Sc", "2a", 0, 0, 0], ["Ga", "2c", "1/3", "2/3", 0.25], ["Al", "2d", "1/3", "2/3", 0.75]], "relaxed_in": "r²SCAN", "before_relaxation": {"source": "a calculated one from the Alexandria database", "space_group": "P6_3/mmc", "cell": {"a": 4.391, "c": 6.451}, "sites": [["Sc", "2a", 0, 0, 0], ["Ga", "2c", "1/3", "2/3", 0.25], ["Al", "2d", "1/3", "2/3", 0.75]]}}, "values": {"formation_energy_eV_per_atom": -0.575, "energy_above_hull_meV_per_atom": 18, "cohesive_energy_eV_per_atom": 4.06, "band_gap_eV": 0.0, "states_at_fermi_level_per_eV_per_atom": 0.37, "unenhanced_sommerfeld_coefficient_mJ_per_K2_per_mol_of_atoms": 0.86, "density_g_per_cm3": 4.44, "volume_Å3_per_atom": 17.68, "magnetic_order": "none", "dimensions_of_bonding": 3, "is_polar": false, "nearest_neighbours_Å": {"Ga–Al": 2.52, "Sc–Ga": 2.99}, "neighbours": {"Sc": "6 Ga at 2.99 Å, 6 Al at 2.99 Å and 2 Sc at 3.22 Å", "Ga": "5 Al (3 at 2.52 and 2 at 3.22 Å) and 6 Sc at 2.99 Å", "Al": "5 Ga (3 at 2.52 and 2 at 3.22 Å) and 6 Sc at 2.99 Å"}, "lowest_mixture_of_other_formulas": [{"formula": "Sc2Ga2Al", "space_group": "P4/mbm", "share_of_atoms": 0.417, "formation_energy_eV_per_atom": -0.663, "structure_is_from": "Alexandria"}, {"formula": "ScAl3", "space_group": "Pm-3m", "share_of_atoms": 0.333, "formation_energy_eV_per_atom": -0.481, "structure_is_from": "the Materials Project"}, {"formula": "ScGa2", "space_group": "Imma", "share_of_atoms": 0.25, "formation_energy_eV_per_atom": -0.624, "structure_is_from": "the Materials Project"}], "energy_above_that_mixture_meV_per_atom": 18}, "notes_on_the_results": {"notes": ["Another structure of this formula, one from Alexandria in space group Pnma, lies 13 meV per atom below the crystal. That structure has a formation energy of −0.589 eV per atom and 18.0 Å³ per atom, and is listed with 12 atoms in its primitive cell. On its own mesh of k-points, that structure's gap is zero in r²SCAN.", "No lower state came from starting with parallel spins."]}, "run_times": {"relaxation_and_ground_state": ["The learned potential PET-MAD, first guess at the structure, which DFT may not use (6 atoms): 15 s on 4 vCPUs (AMD EPYC).", "r²SCAN single point, 5 runs (6 atoms): from 4 s (384 k-points, spin-polarised, light settings) to 9 s (1,152 k-points) on 4 vCPUs, summing to 34 s.", "r²SCAN relaxation (6 atoms, 486 k-points, 5 steps): 27 s on 4 vCPUs (Intel Xeon).", "r²SCAN single point with band energies (6 atoms, 486 k-points, bands at 174 k-points): 11 s on 4 vCPUs (Intel Xeon).", "Together these used 5.8 vCPU-minutes."]}}